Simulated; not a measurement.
{"material": "amorphous Sb₂₉Ge₂₆Te₄₀Se₅", "family": "selector and phase-change alloys", "design": {"base": "Te", "second": "Se", "second_percent": 5, "third": "Sb", "third_percent": 29, "fourth": "Ge", "fourth_percent": 26}, "nominal_atomic_percent": {"Ge": 26.0, "Sb": 29.0, "Se": 5.0, "Te": 40.0}, "method": "One cell of this glass, which learned potentials quenched from the melt and DFT then relaxed. One cell's values scatter about the glass's. The melts were cooled under a load, which was chosen to bring six trial glasses near their measured densities. So fast a quench leaves more disorder than a real glass has, and the composition may really crystallise or unmix. VASP then calculated the cells in r²SCAN+rVV10 at one k-point, without spin. A cell counts as relaxed if no force is over 0.15 eV/Å. A learned potential proposes how the ions follow a strain or a field, and directions in which it slides are pinned. That can leave one cell's modulus a fifth too high. The moduli are Voigt's averages, an upper bound. Neighbours are counted within 0.4 Å of the sum of their covalent radii but not across four-membered rings, and their means are over the atoms. The mean bond length averages each kind of bond's median. The formation energy is from the elements' crystals and molecules, whose runs had their own cutoff and k-meshes, with no correction. The electrons' responses are plain r²SCAN's. The spectrum is of independent electrons on a finer mesh, with the empty bands raised by HSE06's shift. Tauc's line is fitted where α is 100,000 to 400,000 per cm. The index is at 1550 nm, from that spectrum alone. The index leaves out the defects' absorption, below the Tauc gap or under 0.25 eV in r²SCAN. A nearly gapless cell's index can be a fifth from the others'.", "check_against_measurements": {"summary": "Against measurements on chalcogenide films and glasses, this method's mean error, and its root-mean-square error in a change, were: density 3% low and 4% (32 cases, and 1 with no value); Young's modulus 14% low and 20% (32 cases); index 7% high and 11% (18 cases); dielectric constant κ 4% high and 24% (8 cases, and 2 with no value); Tauc gap 22% low and 29% (27 cases). Over amorphous materials of all sorts, they were 1% high and 2% for 50 bond lengths, and 1% high and 13% for 53 coordination numbers. Between like materials the Tauc gap did no better than predicting no change. There were too few cases to judge dielectric constant κ. No formation energy or thermal conductivity was compared.", "properties": {"density": {"bar": "met", "least_change_taken_as_resolved": "10%"}, "Young's modulus": {"bar": "missed, with an error in a change of 20%, against a bar of 13% and 44% for predicting no change", "least_change_taken_as_resolved": "22%"}, "refractive index": {"bar": "missed, with an error in a change of 11%, against a bar of 3.5% and 22% for predicting no change", "least_change_taken_as_resolved": "13%"}, "mean bond length": {"bar": "missed, with an error in a change of 2.7% among films, against a bar of 2% and 22% for predicting no change", "least_change_taken_as_resolved": "4%"}, "mean coordination number": {"bar": "missed, with an error in a change of 13% (15% among films), against a bar of 10% and 69% for predicting no change", "least_change_taken_as_resolved": "17%"}}, "failed": {"Tauc gap, between like materials": "an error in a change of 29%, against a bar of 9% and 24% for predicting no change"}}, "doubts": ["Its gap in r²SCAN is under 0.25 eV on the spectrum's finer mesh, and defect levels often inflate such a cell's ε∞, which here is 19.6."], "atoms_in_the_cell": {"Ge": 25, "Sb": 28, "Se": 5, "Te": 39}, "density_g_per_cm3": 5.688, "youngs_modulus_gpa": 28.421, "mean_coordination": 2.825, "mean_bond_length_angstrom": 2.755, "formation_energy_ev_per_atom": 0.045, "static_dielectric_constant": 32.701, "refractive_index": 5.067, "tauc_gap_ev": 0.511, "bulk_modulus_gpa": 21.355, "shear_modulus_gpa": 11.118, "electronic_dielectric_constant": 19.608, "hse06_gap_between_levels_at_gamma_ev": 0.585, "failures": [], "structure_from_the_learned_potential": {"cubic_cell_side_angstrom": 14.517, "positions_angstrom": {"Ge": [[7.98, 12.813, 5.66], [10.2, 14.261, 4.853], [5.067, 4.947, 10.882], [11.133, 7.267, 6.435], [7.077, 13.713, 7.874], [5.595, 10.206, 2.693], [4.101, 6.904, 0.773], [7.686, 13.106, 2.12], [1.797, 6.908, 14.496], [8.448, 1.268, 8.168], [0.034, 0.857, 4.503], [10.845, 11.801, 13.733], [12.43, 13.93, 9.064], [1.147, 9.859, 11.878], [14.304, 4.018, 13.166], [8.236, 3.629, 13.312], [2.157, 0.076, 3.385], [9.918, 7.476, 4.278], [7.195, 2.647, 2.924], [10.09, 0.837, 0.34], [4.274, 0.856, 2.108], [5.259, 4.728, 0.82], [7.316, 8.688, 6.361], [7.344, 4.482, 9.832], [4.947, 7.434, 11.481]], "Sb": [[4.219, 5.83, 5.552], [9.937, 9.981, 3.265], [4.361, 13.871, 8.063], [0.469, 14.037, 8.169], [3.61, 1.357, 6.07], [6.603, 13.889, 11.819], [5.361, 11.472, 13.089], [4.807, 3.631, 7.376], [12.515, 6.66, 12.769], [0.025, 5.056, 4.987], [9.958, 9.897, 11.962], [12.386, 4.968, 6.913], [11.131, 5.889, 10.361], [1.699, 6.349, 6.89], [4.145, 10.314, 9.33], [0.975, 0.624, 10.881], [10.219, 7.887, 14.051], [7.748, 8.985, 1.634], [12.698, 0.146, 11.642], [10.868, 11.803, 9.184], [0.052, 11.51, 3.573], [13.425, 0.759, 0.572], [12.823, 9.388, 11.685], [12.759, 9.605, 8.818], [13.689, 7.127, 3.087], [11.337, 2.783, 10.863], [7.65, 2.936, 6.188], [1.208, 9.052, 5.942]], "Se": [[8.13, 2.246, 10.38], [6.293, 9.177, 10.548], [7.375, 12.347, 9.841], [5.427, 8.124, 13.754], [9.912, 13.992, 12.782]], "Te": [[4.456, 0.762, 10.503], [7.322, 0.931, 0.714], [5.762, 0.353, 4.376], [4.055, 3.502, 2.756], [1.301, 1.841, 14.054], [0.457, 5.182, 1.354], [2.636, 8.1, 10.337], [5.168, 7.576, 7.571], [1.738, 5.688, 12.233], [1.069, 10.613, 8.269], [8.037, 11.376, 14.514], [11.145, 3.457, 13.666], [10.456, 13.279, 2.315], [1.283, 9.445, 14.514], [9.721, 2.432, 4.232], [4.458, 12.148, 1.253], [7.355, 6.969, 4.224], [3.82, 8.261, 3.013], [11.861, 9.523, 1.236], [0.828, 13.304, 1.407], [0.298, 2.073, 6.829], [8.588, 5.181, 7.629], [13.059, 13.305, 5.196], [12.852, 9.111, 5.563], [5.948, 10.851, 5.301], [13.495, 12.124, 12.744], [2.824, 11.942, 11.455], [13.718, 6.292, 9.012], [13.14, 2.361, 2.924], [8.333, 5.951, 11.817], [10.041, 11.303, 6.522], [10.07, 8.232, 8.681], [7.871, 4.933, 1.179], [11.228, 5.763, 2.828], [2.991, 4.165, 9.47], [2.537, 12.306, 4.65], [5.054, 3.377, 13.045], [14.201, 3.12, 10.338], [11.103, 1.309, 7.78]]}}, "structure_relaxed_by_dft": {"cubic_cell_side_angstrom": 14.571, "positions_angstrom": {"Ge": [[7.875, 12.793, 5.529], [10.085, 0.021, 4.691], [5.095, 4.888, 10.895], [11.27, 7.365, 6.407], [7.178, 13.685, 7.855], [5.504, 10.227, 2.732], [4.182, 6.896, 0.645], [7.561, 13.09, 2.134], [1.887, 6.96, 14.415], [8.557, 1.185, 8.217], [14.471, 1.057, 4.615], [10.592, 11.841, 13.871], [12.545, 13.981, 9.106], [1.135, 9.927, 11.762], [0.091, 3.921, 13.372], [8.603, 3.558, 13.49], [1.968, 0.1, 3.511], [10.043, 7.603, 4.261], [7.104, 2.513, 2.903], [9.738, 0.952, 0.147], [4.138, 0.667, 2.08], [5.331, 4.711, 0.694], [7.397, 8.867, 6.393], [7.399, 4.36, 9.937], [4.993, 7.392, 11.475]], "Sb": [[4.326, 5.847, 5.622], [9.913, 10.097, 3.243], [4.489, 13.938, 8.085], [0.512, 14.185, 8.203], [3.627, 1.329, 6.117], [6.496, 13.799, 11.875], [5.116, 11.376, 13.075], [4.968, 3.575, 7.36], [12.531, 6.506, 13.1], [0.106, 5.157, 4.993], [9.923, 9.926, 12.0], [12.499, 5.046, 6.906], [11.325, 5.835, 10.511], [1.794, 6.319, 7.001], [4.367, 10.194, 9.182], [1.008, 0.488, 10.982], [10.206, 7.971, 14.1], [7.706, 9.01, 1.701], [12.854, 14.438, 11.764], [10.813, 11.984, 9.066], [13.949, 11.792, 3.524], [13.451, 0.971, 0.57], [12.721, 9.474, 11.628], [12.7, 9.821, 8.765], [13.945, 7.276, 3.129], [11.464, 2.833, 11.153], [7.892, 2.925, 6.224], [1.368, 9.042, 6.006]], "Se": [[8.074, 2.089, 10.402], [6.395, 9.159, 10.615], [7.319, 12.307, 9.853], [5.62, 8.052, 13.721], [9.769, 14.039, 12.783]], "Te": [[4.533, 0.77, 10.507], [6.948, 0.795, 0.684], [5.617, 0.221, 4.374], [4.391, 3.381, 2.761], [1.504, 1.736, 14.253], [0.77, 5.274, 1.443], [2.727, 8.128, 10.272], [5.367, 7.532, 7.674], [1.723, 5.704, 12.17], [1.233, 10.59, 8.294], [7.899, 11.391, 0.017], [11.408, 3.861, 13.951], [10.37, 13.611, 2.136], [1.388, 9.481, 14.435], [10.19, 2.739, 4.461], [4.375, 12.191, 1.254], [7.474, 7.059, 4.325], [3.791, 8.196, 2.895], [11.847, 9.652, 1.235], [0.565, 13.436, 1.5], [0.328, 2.231, 6.962], [8.691, 5.127, 7.779], [12.735, 13.736, 5.332], [13.072, 9.145, 5.507], [5.693, 10.822, 5.337], [13.513, 11.903, 12.986], [2.847, 11.991, 11.317], [13.842, 6.308, 9.058], [13.217, 2.614, 2.889], [8.425, 5.804, 11.919], [10.09, 11.446, 6.354], [10.183, 8.356, 8.584], [7.915, 4.846, 1.236], [11.428, 5.962, 2.765], [3.08, 4.033, 9.411], [1.982, 12.227, 4.596], [5.083, 3.278, 13.046], [14.28, 3.018, 10.604], [11.246, 1.44, 8.052]]}}, "run_times": ["melt and quench on a learned NEP in LAMMPS, and an anneal on PET-MAD-S 1.6, 6 runs (97 to 103 atoms): 900 to 1,346 s each on 4 vCPUs (AMD EPYC).", "r²SCAN+rVV10 relaxation in VASP, 6 runs (97 to 103 atoms): 828 to 1,877 s each on 16 vCPUs (AMD EPYC, Intel Xeon).", "r²SCAN response to a field in VASP, 2 runs (97 to 103 atoms): 2,304 to 3,425 s each on 16 vCPUs (AMD EPYC).", "r²SCAN+rVV10 force constants in VASP, 2 runs (97 to 103 atoms): 698 to 723 s each on 16 vCPUs (AMD EPYC).", "r²SCAN+rVV10 elastic constants in VASP, 6 runs (97 to 103 atoms): 764 to 1,810 s each on 16 vCPUs (AMD EPYC).", "HSE06 levels in VASP, 4 runs (97 to 103 atoms): 138 to 336 s each on 16 vCPUs (AMD EPYC).", "r²SCAN optical spectrum in VASP, 4 runs (97 to 103 atoms): 615 to 882 s each on 16 vCPUs (AMD EPYC).", "r²SCAN response to a field in VASP, with no result, 2 runs: 69 to 80 s each on 16 vCPUs (AMD EPYC)."]}